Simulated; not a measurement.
{"step": "SiCl* + H* → HCl* + Si*", "face": "W(110)", "about": "Part of a network of reactions for the thermal atomic layer deposition of W on itself. The slab was cut from the crystal at rev-vdW-DF2's lattice (a = 3.172 Å), and is 6.7 Å thick, with its lowest 50% of atoms held. In rev-vdW-DF2's tests of this slab with Cl, CO and an adatom, a finer k-mesh than the energies' moved an energy of adsorption by up to 0.04 eV (2.1%), a wider cell (where the site was the same) by 0.010 eV (0.5%), and more held layers by 0.02 eV (0.8%), where the percentages are of those energies' mean size.", "method": "Plane-wave PAW DFT in our DFT code. rev-vdW-DF2 made the structures and vibrations, from starts that learned potentials proposed, and r²SCAN+rVV10, optB88-vdW and RPBE are single points on those structures. optB88-vdW is close kin to rev-vdW-DF2, so their agreement shows little, and RPBE has no dispersion, so it binds large fragments too weakly. A star marks what is adsorbed. Each fragment is alone in its cell on a clean face, where a film that grows is crowded and rough. Energies are electronic, with no zero-point energy unless they say so. The slab is W64, with its lowest 32 atoms held, in a cell of 1.14 nm² by 25 Å, with a dipole correction. Its k-mesh is 3×3 for structures and 3×3 for energies, which are extrapolated from a Gaussian smearing of 0.2 eV. Each energy had a search for lower electronic states. rev-vdW-DF2's also tested for a magnet, and the other methods have spin only where it found one. Wavenumbers are with the slab held still, so by the reduced mass the stretch of a bond to one of its atoms is too low, by up to about half where that atom is much the lighter. Reactants and products are each at their lowest found, and apart, from runs that aren't among those timed here. Atoms count as bonded within 1.22 times the sum of their covalent radii plus 0.1 Å, and hollows of different stacking aren't told apart.", "search": "The learned potential PET-MAD began 18 scans and 40 guesses with the bonds half made, and refined the lowest, which it also tried at 24 other places. Another learned potential climbed from 32 copies of the lowest tops. DFT tried 1 of the lowest paths, and a lower one may exist. Moves between sites and conformers are taken to be faster than the step. One calculator jumped between all these structures, which is the likely cause of any warning on its trajectory's energy.", "known_errors": ["Against 15 barriers of small molecules on Ru, Rh, Ir and NiAl, derived from measurements (three are those of functionals that match molecular beams, one of them RPBE), the mean absolute error was 0.41 eV (46% of the mean size) in rev-vdW-DF2, 0.50 (55%) in r²SCAN+rVV10, 0.35 (39%) in optB88-vdW and 0.16 (18%) in RPBE. On average rev-vdW-DF2 put the 7 from the gas 0.56 eV (77%) too low, the 5 splittings on the surface 0.29 eV (31%) too low and the 3 recombinations 0.28 eV (22%) too high. In rev-vdW-DF2, 29 differences between them of over 0.2 eV (0.87 on average) were 58% off, and 86% had the right sign. So rev-vdW-DF2 missed our pass mark (0.2 eV and 25%, with differences under 50% off and 85% right in sign). RPBE met it. Trends between faces are barely tested. No measured case had a halogen, a precursor or a large ligand, or was on Mo or a silicide.", "A random 162 steps were searched again on PET-MAD alone, about three times as hard and from another seed. In rev-vdW-DF2 its top was over 0.1 eV lower (about 14% of a typical barrier) in 24, and that much higher in 11. Only 10 of the lower ones were converged saddles that lead to the products, and those were at most 0.5 eV lower.", "As a test of the program alone, VASP made r²SCAN+rVV10 single points on the same structures for 1099 steps of smaller fragments without spin. Its barriers differed from our DFT code's by a mean 0.004 eV (0.6% of their mean size), and by at most 0.03."], "outcome": "On the lowest proposed path DFT couldn't converge this step's saddle, so the barrier is only an estimate, which may be too high or too low. The top is no stationary point: DFT relaxed it with its reacting coordinates held where PET-MAD's path was highest, and with springs on any other bond within the adsorbate that was about to part. ", "reaction_energy_eV": {"rev-vdW-DF2": 1.67, "r²SCAN+rVV10": 1.86, "optB88-vdW": 1.67, "RPBE": 1.85, "range": "0.19 eV, 11% of their mean size (0.19 eV without RPBE)", "signs": "agree"}, "in_rev-vdW-DF2": {"apart": {"SiCl*": "Si to 4 W", "H*": "H to 3 W", "HCl*": "Cl to 1 W", "Si*": "Si to 4 W"}, "at_the_top": {"bonds_to_the_slab_Å": {"Si1–W(s)": [2.45, 2.46, 2.75, 2.83]}, "own_bonds_Å": {"Si1–Cl2": 2.46, "Cl2–H3": 1.49}, "bader_charge_e": -0.26, "bader_charges_e": {"Si1": -0.03, "Cl2": -0.41, "H3": 0.18}, "work_function_eV": {"clean": 5.02, "with_it": 4.95}, "d_band_centre_of_the_bonded_atoms_when_clean_eV": 0.0, "largest_move_of_a_slab_atom_Å": 0.11, "wavenumbers_cm-1": "754i 11i 39 129 206 286 387 448 773", "structure_Å": "Si1 0.00 0.00 1.78; Cl2 -0.32 -1.71 3.53; H3 -0.50 -2.38 2.20; W(s) -1.77 1.25 0.08; W(s) -0.93 -1.40 -0.01; W(s) 1.01 1.35 0.00; W(s) 1.85 -1.29 0.06"}}, "run_times": ["a search for a fragment's poses with the learned potential PET-MAD (66 atoms): 88 s on 16 vCPUs (AMD EPYC).", "a search for a step's saddles with the learned potential PET-MAD (67 atoms): 1,714 s on 16 vCPUs (Intel Xeon).", "rev-vdW-DF2 search for a saddle and its ends in our DFT code, with the learned potential PET-MAD choosing the steps (67 atoms): 5,708 s on 16 vCPUs (AMD EPYC).", "rev-vdW-DF2 relaxation of a slab in our DFT code (64 atoms): 78 s on 16 vCPUs (Intel Xeon).", "rev-vdW-DF2 single point on a slab in our DFT code, with a search for lower electronic states, 3 runs (64 to 67 atoms): 122 to 322 s each on 16 vCPUs (AMD EPYC, Intel Xeon).", "r²SCAN+rVV10 single point on a slab in our DFT code, with a search for lower electronic states, 2 runs (64 to 67 atoms): 151 to 288 s each on 16 vCPUs (AMD EPYC, Intel Xeon).", "optB88-vdW single point on a slab in our DFT code, with a search for lower electronic states, 2 runs (64 to 67 atoms): 45 to 210 s each on 16 vCPUs (AMD EPYC, Intel Xeon).", "RPBE single point on a slab in our DFT code, with a search for lower electronic states, 2 runs (64 to 67 atoms): 29 to 214 s each on 16 vCPUs (AMD EPYC, Intel Xeon).", "searches for saddles and their ends with a learned potential, and not DFT (67 atoms): 20 s on one shared H100.", "rev-vdW-DF2 force constants of an adsorbate by finite differences in our DFT code (67 atoms): 1,142 s on 16 vCPUs (Intel Xeon)."]}